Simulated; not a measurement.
{"formula": "NaAgBi2S4", "space_group": "I-4m2", "property": "effective masses", "method": {"name": "r²SCAN without spin–orbit coupling or phonons, as the bare bands' conductivity masses, averaged over each edge's carriers at 300 K", "program": "The DFT code and BoltzTraP2 26.3.1", "known_error": "In our tests on two lead chalcogenides, of whose gaps spin–orbit coupling takes much, masses without it were about four times the measured ones or more."}, "notes": ["A carrier's mass is the harmonic mean over directions.", "The distance to the next band is the least at one k-point, among the states within 0.1 eV of the edge.", "Coordinates of k are in the reciprocal axes of the conventional cell.", "The remaining notes are on the crystal's structure and ground state.", "r²SCAN puts Cu's and Ag's filled d levels too high, so such a compound's gap is typically 0.6 to 1.1 eV too narrow, and can close.", "With spin–orbit coupling a gap in r²SCAN is usually too narrow, so it needn't be nearer the real one than the gap without."], "caution": "Some of these results are doubtful; see the notes after them.", "structure": {"cell": {"a": 5.618, "c": 11.609}, "sites": [["Na", "2a", 0, 0, 0], ["Ag", "2c", 0, 0.5, 0.25], ["Bi", "2b", 0, 0, 0.5], ["Bi", "2d", 0, 0.5, 0.75], ["S", "4e", 0, 0, 0.2578], ["S", "4f", 0, 0.5, 0.5066]], "relaxed_in": "r²SCAN", "starting_structure": "a calculated one from the Alexandria database"}, "values": {"electron_mass_mₑ": 0.21, "electron_masses_by_direction_mₑ": {"in the ab plane": 0.15, "along c": 1.8}, "electron_density_of_states_mass_mₑ": 1.2, "effective_density_of_conduction_states_at_300_K_per_cm3": 3.5e+19, "conduction_bottom_at": "near k = (0.54, 0.46, 0)", "distance_to_the_next_conduction_band_eV": 0.04, "hole_mass_mₑ": 0.6, "hole_masses_by_direction_mₑ": {"in the ab plane": 0.41, "along c": 5.8}, "hole_density_of_states_mass_mₑ": 2.1, "effective_density_of_valence_states_at_300_K_per_cm3": 7.7e+19, "valence_top_at": "zone-boundary point k = (0.5, 0.5, 0.5)", "distance_to_the_next_valence_band_eV": 0.2}, "ground_state": {"method": "r²SCAN", "program": "dft", "energy_above_hull_meV_per_atom": 34, "magnetic_order": "none"}, "notes_on_the_results": {"notes": ["Spin–orbit coupling, which is left out, takes much of HSE06's gap, so the real masses may be far from these, and even several times lighter.", "Spin–orbit coupling may invert these bands, which would make these masses false.", "The remaining notes are on the crystal's structure and ground state.", "Spin–orbit coupling takes the ground state's density of states at the Fermi level from 0.00 to 0.07 per eV per atom."]}, "run_times": {"this_property": ["r²SCAN single point with band energies, 2 runs (8 atoms, 147 k-points): 19 s (bands at 38 k-points) and 45 s (bands at 127 k-points) on 4 vCPUs (Intel Xeon).", "r²SCAN single point with band energies, 4 runs (8 atoms, 147 k-points): from 17 s (bands at 264 k-points) to 31 s (bands at 246 k-points) on 16 vCPUs (Intel Xeon), summing to 93 s.", "BoltzTraP2, band interpolation and Boltzmann transport (8 atoms, 6 bands, 651 irreducible k-points): 13 s on 4 vCPUs (AMD EPYC).", "Together these used 30 vCPU-minutes."]}}